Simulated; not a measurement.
{"formula": "TiV2Sn", "space_group": "Ama2", "property": "Bader charges", "method": {"name": "r²SCAN, with Bader's analysis of the density", "program": "our DFT code", "known_error": "In our tests on over 100 crystals, our DFT code's and VASP's mean charges of an element differed by 0.01 e in the median, and by about 0.3 e at most, in perchlorates, where our DFT code's match a calculation with all the electrons."}, "notes": ["Sites are numbered by element in the order of the structure's list, and are given only where an element's atoms differ by 0.05 e or more.", "A Bader charge is not an oxidation state: in a salt it's usually smaller, and in an alloy it also counts how the atoms share the space.", "Our own script averages the atoms' charges, and gives any maximum of the density on a bond between two like atoms of a non-metal or metalloid to those atoms.", "Electrons between the atoms, as in an electride, count as an atom's unless the density has a maximum there.", "The values leave out spin–orbit coupling.", "The remaining notes are on the crystal's structure and ground state.", "r²SCAN can give a metal moments that are too large, or that the real one lacks, and can choose the wrong order.", "r²SCAN's large moments on V made several metals' volumes over 5% too large in our tests."], "caution": "The crystal's structure or ground state is in some doubt; see the notes after the results.", "structure": {"cell": {"a": 5.075, "b": 7.208, "c": 7.24}, "sites": [["Ti", "4b", 0.25, 0.125, 0], ["V", "4a", 0, 0, 0.3684], ["V", "4b", 0.25, 0.375, 0.2521], ["Sn", "4b", 0.25, 0.2445, 0.6225]], "relaxed_in": "r²SCAN", "starting_structure": "a calculated one from the Open Quantum Materials Database"}, "values": {"mean_charges_e": {"Ti": 0.91, "V": 0.26, "Sn": -1.43}, "charges_of_unlike_sites_e": {"V1": 0.32, "V2": 0.21}, "mean_basin_volumes_Å3": {"Ti": 12.2, "V": 14.5, "Sn": 24.9}}, "ground_state": {"method": "r²SCAN", "program": "our DFT code", "energy_above_hull_meV_per_atom": 121, "magnetic_order": "antiferromagnetic"}, "notes_on_the_results": {"notes": ["The remaining notes are on the crystal's structure and ground state.", "The crystal lies 121 meV per atom above another structure of this formula, one from our own calculations in space group Fm-3m.", "In its magnetic order, a distortion strains the crystal by up to 1.9% and shifts atoms by up to 0.06 Å, which is averaged out in the structure that is given."]}, "run_times": {"this_property": ["Our DFT code, r²SCAN single point with Bader charges (16 atoms, 350 k-points, spin-polarised): 4.4 min on 16 vCPUs (Intel Xeon)."]}}